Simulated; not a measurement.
{"formula": "Sc5Si3", "space_group": "P6_3/mcm", "property": "relaxed structure and ground state", "method": {"name": "B3LYP", "program": "dft", "in_general": "The crystal is relaxed with density functional theory in a plane-wave PAW code, using B3LYP, a hybrid functional that was fitted to molecules, with a fifth of exact exchange, with spin. DFT starts from a learned potential's guess (PET-MAD or PET-OMat) where that lies near the starting structure, and from the starting structure too where the guess goes far. A few collinear magnetic orders are tried wherever a moment survives, and the relaxation keeps the starting symmetry unless such an order lowers it. All this is at 0 K, for perfectly ordered crystals, without zero-point energy, spin–orbit coupling, a Hubbard U or long-range dispersion forces. Here r²SCAN relaxes each crystal first and searches its magnetic orders. B3LYP then relaxes it again on a coarser k-mesh, and its energy is corrected to the usual mesh by the change that r²SCAN shows between the two. In HSE06, where we tested it, that leaves an error of about 2 meV per atom in an insulator, and up to 20 in a metal. Where both functionals give a crystal no moments and a gap of over 0.15 eV, and r²SCAN shows that the coarser mesh displaces its structure, that is corrected in the same way."}, "notes": ["B3LYP began from r²SCAN's result, and ran on a coarser k-mesh. Its energy is corrected to the usual mesh by the change that r²SCAN shows between the two, which in a metal leaves it uncertain by 5 to 20 meV per atom."], "values": {"volume_Å3_per_atom": 19.96, "density_g_per_cm3": 3.21, "formation_energy_eV_per_atom": -0.759, "band_gap_eV": 0.0, "magnetic_order": "none"}, "structure": {"cell": {"a": 7.907, "c": 5.898}, "sites": [["Sc", "4d", "1/3", "2/3", 0], ["Sc", "6g", 0.2405, 0, 0.25], ["Si", "6g", 0.6072, 0, 0.25]], "relaxed_in": "B3LYP", "starting_structure": "a calculated one from the Materials Project", "before_relaxation": {"space_group": "P6_3/mcm", "cell": {"a": 7.895, "c": 5.845}, "sites": [["Sc", "4d", "1/3", "2/3", 0], ["Sc", "6g", 0.2415, 0, 0.25], ["Si", "6g", 0.6053, 0, 0.25]]}}, "notes_on_the_results": {"notes": ["Relaxed Sc₅Si₃: space group P6_3/mcm, 16 atoms in the primitive cell, 19.96 Å³ per atom, 3.21 g/cm³", "Neighbours: Sc1 has 6 Si at 2.85 Å and 8 Sc (2 at 2.95 and 6 at 3.40 Å). Sc2 has 5 Si (2 at 2.71, 1 at 2.90 and 2 at 3.19 Å) and 10 Sc (2 at 3.29, 4 at 3.40 and 4 at 3.51 Å). Si has 9 Sc at 2.71 to 3.19 Å. The shortest Si–Si distance is 3.40 Å.", "Formation energy: −0.759 eV per atom, from hcp Sc (space group P6_3/mmc, ferromagnetic in the lowest state that our search found in B3LYP, unlike the real metal) and Si (space group Fd-3m).", "Magnetism: no moments. No lower state with moments came from a search in r²SCAN.", "r²SCAN had relaxed the crystal to 19.65 Å³ per atom.", "Band gap (B3LYP): none, so it is a metal."]}, "run_times": {"this_calculation": ["r²SCAN single point, 8 runs (16 atoms): from 6 s (80 k-points) to 27 s (150 k-points, spin-polarised, light settings) on 4 vCPUs (AMD EPYC), summing to 1.9 min.", "r²SCAN single point, 7 runs: from 8 s (16 atoms, 441 k-points) to 37 s (32 atoms, 108 k-points, spin-polarised, light settings) on 16 vCPUs (AMD EPYC), summing to 2.0 min.", "r²SCAN relaxation (16 atoms, 175 k-points, 3 steps): 6 s on 16 vCPUs (AMD EPYC).", "B3LYP relaxation (16 atoms, 80 k-points, 6 steps): 6.4 min on 16 vCPUs (Intel Xeon).", "Together these used 2.4 vCPU-hours."]}}